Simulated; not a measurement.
{"formula": "Cu5Ag2", "space_group": "C2/m", "property": "pair of antisites", "of": {"defect": "Ag and Cu on each other's sites", "charge": 0}, "method": {"name": "r²SCAN supercell, relaxed in a fixed cell", "program": "dft", "known_error": "It wasn't checked against measurement; in our tests larger cells changed it by up to 0.52 eV, and may change it by more where the two atoms aren't neighbours or leave their sites."}, "notes": ["Two nearby atoms of unlike elements, from among Ag and Cu, were exchanged in a supercell of 70 atoms that repeats every 9.4 Å, and all atoms were relaxed in the fixed cell.", "An element's sites are numbered in the order in which the structure lists them."], "structure": {"cell": {"a": 9.354, "b": 2.727, "c": 7.236, "beta": 93.02}, "sites": [["Cu", "2a", 0, 0, 0], ["Cu", "4i", 0.1392, 0, 0.4672], ["Cu", "4i", 0.4591, 0, 0.284], ["Ag", "4i", 0.274, 0, 0.8308]], "relaxed_in": "r²SCAN", "starting_structure": "a calculated one from the Open Quantum Materials Database"}, "values": {"energy_to_exchange_two_nearby_atoms_eV": 0.07}, "ground_state": {"method": "r²SCAN", "program": "dft", "energy_above_hull_meV_per_atom": 91, "magnetic_order": "none"}, "notes_on_the_results": {"notes": ["The cheapest pair is Ag–Cu1 (2.75 Å), whose exchange takes 0.07 eV.", "The mean distance to the atoms that were nearest to each site goes from 2.76 to 2.72 Å with Cu on Ag's site (5 Ag and 8 Cu, which end at 2.55 to 2.94 Å) and from 2.65 to 2.71 Å with Ag on Cu1's site (7 Cu and 3 Ag, which end at 2.57 to 2.84 Å).", "A learned potential (PET-OMat) gave DFT its first guesses, and found no other low minimum by pushing the atoms around this pair, leaving aside any in which it goes back. Also relaxed: Ag–Cu1 (2.90 Å), 0.02 eV higher; Ag–Cu3 (2.67 Å), 0.22 eV higher; Ag–Cu2 (2.71 Å), 0.25 eV higher; Ag–Cu2 (2.86 Å), 0.27 eV higher. Part of that comparison is only on the relaxation's coarser k-points."]}, "run_times": {"this_property": ["The learned potential PET-OMat, relaxations of a supercell with an antisite pair (70 atoms, 5 defect positions): 25 s on 16 vCPUs (Intel Xeon).", "r²SCAN relaxation in a fixed cell, 6 runs (70 atoms, 18 k-points): from 64 s (4 steps) to 3.6 min (5 steps) on 16 vCPUs, summing to 14 min.", "r²SCAN single point, 13 runs: from 35 s (7 atoms, 1,440 k-points) to 10 min (70 atoms, 144 k-points) on 16 vCPUs, summing to 49 min.", "r²SCAN single point (7 atoms, 180 k-points): 11 s on 4 vCPUs (Intel Xeon).", "Together these used 17 vCPU-hours.", "Its runs, timed or not, include those on the perfect crystal."]}}